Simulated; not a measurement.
{"formula": "CaLaAu2Sb2", "space_group": "P6_3/mmc", "property": "Bader charges", "method": {"name": "r²SCAN+rVV10, with Bader's analysis of the density", "program": "our DFT code", "known_error": "In our tests on over 100 crystals, our DFT code's and VASP's mean charges of an element differed by 0.01 e in the median, and by about 0.3 e at most, in perchlorates, where our DFT code's match a calculation with all the electrons."}, "notes": ["A Bader charge is not an oxidation state: in a salt it's usually smaller, and in an alloy it also counts how the atoms share the space.", "Our own script averages the atoms' charges, and gives any maximum of the density on a bond between two like atoms of a non-metal or metalloid to those atoms.", "Electrons between the atoms, as in an electride, count as an atom's unless the density has a maximum there.", "The values leave out spin–orbit coupling."], "values": {"mean_charges_e": {"Ca": 1.44, "La": 1.66, "Au": -0.98, "Sb": -0.57}, "mean_basin_volumes_Å3": {"Ca": 15.2, "La": 21.7, "Au": 27.1, "Sb": 32.8}}, "structure": {"cell": {"a": 4.616, "c": 16.989}, "sites": [["Ca", "2a", 0, 0, 0], ["La", "2b", 0, 0, 0.25], ["Au", "4f", "1/3", "2/3", 0.1486], ["Sb", "4f", "1/3", "2/3", 0.613]], "relaxed_in": "r²SCAN+rVV10", "starting_structure": "a calculated one, made by putting other elements into a structure from the Materials Project or the Crystallography Open Database and relaxing it with the learned potential PET-OMat"}, "ground_state": {"method": "r²SCAN+rVV10", "program": "our DFT code", "energy_above_hull_meV_per_atom": 20, "magnetic_order": "none"}, "run_times": {"this_property": ["Our DFT code, r²SCAN+rVV10 single point with Bader charges (12 atoms, 363 k-points): 37 s on 4 vCPUs (AMD EPYC)."]}}